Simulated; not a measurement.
{"formula": "Ga2O3", "space_group": "Pbcn", "property": "Seebeck coefficient against doping and temperature", "of": {"carriers": "electrons"}, "method": {"name": "Boltzmann equation at a constant relaxation time, on HSE06's bands with spin–orbit coupling, as our own script fitted them to its levels and r²SCAN's", "program": "The DFT code and BoltzTraP2 26.3.1"}, "notes": ["BoltzTraP2 interpolated the bands from 267 k-points that symmetry leaves distinct, and misses further points near the edges by about 4 meV.", "Each mass is that of one parabolic band with as many electrons and the same conductivity or Seebeck coefficient.", "The values without an axis are for grains of all orientations side by side.", "While one sign of carrier conducts, the coefficient depends on how the relaxation time changes with energy, and not on its length. The second set of values has scattering in proportion to the density of states, which in doped crystals missed measurements by more, nearly always falling short, and sometimes had the wrong sign.", "The highest power factor is sought among the dopings of 10¹⁷ to 10²¹ per cm³ that give the coefficient the carriers' own sign, and leave the Fermi level within 0.5 eV of the gap.", "Doping only moves the Fermi level in the static crystal's bands, which is crude at 10²¹ per cm³. Phonon drag and polarons are left out, and whether the crystal can be so doped or so heated isn't calculated.", "The remaining notes are on the crystal's structure and ground state.", "The gap in r²SCAN is typically 20 to 30% too narrow, by our tests."], "caution": "Some of these results are doubtful; see the notes after them.", "values": {"net_doping_per_cm3": [1e+18, 1e+19, 1e+20, 1e+21], "seebeck_coefficient_microvolt_per_K": {"300 K": [-315, -137, -36, null], "600 K": [-404, -213, -70, null], "900 K": [-457, -263, -100, null]}, "seebeck_coefficient_with_scattering_by_density_of_states_microvolt_per_K": {"300 K": [-267, -101, -20, null], "600 K": [-356, -170, -42, null], "900 K": [-407, -215, -64, null]}, "seebeck_coefficient_by_axis_microvolt_per_K": {"a": {"300 K": [-316, -137, -36, null], "600 K": [-404, -214, -70, null], "900 K": [-458, -264, -100, null]}, "b": {"300 K": [-315, -136, -36, null], "600 K": [-404, -213, -70, null], "900 K": [-457, -263, -100, null]}, "c": {"300 K": [-315, -137, -36, null], "600 K": [-404, -213, -70, null], "900 K": [-457, -263, -100, null]}}, "conductivity_over_relaxation_time_1e18_per_ohm_m_s": {"300 K": [0.11, 1.1, 10, null], "600 K": [0.11, 1.1, 10, null], "900 K": [0.11, 1.1, 9.8, null]}, "conductivity_over_relaxation_time_by_axis_1e18_per_ohm_m_s": {"a": {"300 K": [0.11, 1.1, 10, null], "600 K": [0.11, 1.1, 9.9, null], "900 K": [0.1, 1.0, 9.7, null]}, "b": {"300 K": [0.11, 1.1, 10, null], "600 K": [0.11, 1.1, 10, null], "900 K": [0.11, 1.1, 9.8, null]}, "c": {"300 K": [0.11, 1.1, 10, null], "600 K": [0.11, 1.1, 10, null], "900 K": [0.11, 1.1, 9.9, null]}}, "fermi_level_above_the_conduction_band_bottom_eV": {"300 K": [-0.03, 0.06, 0.3, null], "600 K": [-0.11, 0.02, 0.29, null], "900 K": [-0.22, -0.02, 0.28, null]}, "conductivity_mass_in_electron_masses": {"300 K": [0.25, 0.25, 0.28, null], "600 K": [0.26, 0.26, 0.28, null], "900 K": [0.27, 0.27, 0.29, null]}, "seebeck_mass_in_electron_masses": {"300 K": [0.25, 0.25, 0.26, null], "600 K": [0.25, 0.25, 0.26, null], "900 K": [0.25, 0.25, 0.26, null]}, "highest_power_factor_over_relaxation_time_1e10_W_per_m_K2_s": {"300 K": 2.1, "600 K": 5.7, "900 K": 10}, "doping_at_that_power_factor_per_cm3": {"300 K": 1e+19, "600 K": 3e+19, "900 K": 6e+19}, "seebeck_coefficient_at_that_power_factor_microvolt_per_K": {"300 K": -132, "600 K": -136, "900 K": -134}, "gap_of_these_bands_eV": 4.3}, "structure": {"cell": {"a": 7.351, "b": 4.996, "c": 5.11}, "sites": [["Ga", "8d", 0.1138, 0.2473, 0.0286], ["O", "4c", 0, 0.9525, 0.25], ["O", "8d", 0.1538, 0.3925, 0.3971]], "relaxed_in": "r²SCAN", "starting_structure": "a calculated one from the Materials Cloud three-dimensional crystals database, as copied in the data set Massive Atomic Diversity"}, "ground_state": {"method": "r²SCAN", "program": "dft", "energy_above_hull_meV_per_atom": 77, "magnetic_order": "none"}, "notes_on_the_results": {"notes": ["The bands are r²SCAN's, corrected by a fit to HSE06's own levels at 40 k-points. Near the edges the fit misses a point that is left out of it by about 6 meV, on average.", "The bands have a gap of 4.30 eV, against a gap of 3.25 eV in r²SCAN with spin–orbit coupling.", "Within 0.3 eV of their bottom, the conduction bands have minima at Γ (one valley). Near the valence band's top the fit misses one of HSE06's own levels by 40 meV.", "A null Seebeck coefficient at one doping is where the Fermi level would lie over 0.5 eV beyond the gap, which wasn't calculated.", "The remaining notes are on the crystal's structure and ground state.", "The crystal lies 77 meV per atom above another structure of this formula, a measured one (COD 2004987) in space group C2/m."], "on_the_method": {"known_error": "In our only tests with gaps over 1 eV in r²SCAN, on three oxides and TiCoSb, whose gaps reach 2.2 eV, it fell short of all 14 measured coefficients, typically by a third."}}, "run_times": {"this_property": ["r²SCAN+SOC single point with band energies, 8 runs (20 atoms, 75 k-points): from 14 s (bands at 10 k-points) to 35 s (bands at 67 k-points) on 16 vCPUs, summing to 3.1 min.", "Gaussian-process model of a hybrid's correction to the bands, 3 runs: 2 s each on 4 vCPUs (AMD EPYC), summing to 6 s.", "HSE06+SOC single point with band energies, 3 runs (20 atoms, 24 k-points, light settings): from 2.0 min (bands at 9 k-points) to 2.6 min (bands at 12 k-points) on 16 vCPUs (AMD EPYC), summing to 6.8 min.", "BoltzTraP2, band interpolation and Boltzmann transport (20 atoms, 15 bands, 267 irreducible k-points): 5 s on 4 vCPUs (AMD EPYC).", "BoltzTraP2, band interpolation and search for valleys (20 atoms, 15 bands, 267 irreducible k-points): 3 s on 4 vCPUs (AMD EPYC).", "Together these used 2.7 vCPU-hours."]}}